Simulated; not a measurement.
{"formula": "Hg2WO4", "space_group": "C2/c", "property": "refractive index and optical absorption", "method": {"name": "r²SCAN by independent particles, moved to HSE06's gap, without excitons, local fields, phonons or spin–orbit coupling", "program": "dft", "known_error": "In our tests on 54 crystals with direct gaps over 1.2 eV, it missed the refractive index measured below the gap by 3% on average, while Abbe numbers were about a quarter too high, and absorption near the edge was often only half the measured."}, "notes": ["Local fields would lower the index and the absorption most for light polarised perpendicular to its layers. In our tests on four layered semiconductors, that index less the one within the layers was 0.2 to 0.6 too high, so a large birefringence may be half the real one, and a small one many times too small or of the wrong sign. If p, d or f levels of Hg and W form a band edge, spin–orbit coupling mixes them, which can shrink the spread between polarisations.", "The onsets share the error of HSE06's gap. In our tests on 25 oxides of early transition metals to which it gave 2 to 4 eV, HSE06 missed the measured gap, mostly an edge of absorption, by 0.4 eV on average, and was usually too wide.", "Coordinates of k are in the reciprocal axes of the conventional cell.", "The remaining notes are on the crystal's structure and ground state.", "The gap in r²SCAN is typically 20 to 30% too narrow, by our tests."], "values": {"refractive_index_at_long_wavelengths": 2.37, "electronic_permittivity": 5.64, "refractive_index_at_589_nm": 2.53, "refractive_index_at_589_nm_by_polarisation": {"along b": 2.31, "at 30° from c": 2.43, "at 55° from a": 2.83}, "birefringence_at_long_wavelengths": 0.391, "birefringence_at_589_nm": 0.521, "abbe_number": 10, "onset_of_direct_absorption_at_1_per_μm_eV": 2.97, "onset_above_band_gap_eV": 0.17, "onset_of_direct_absorption_at_10_per_μm_eV": 3.43, "direct_absorption_at_589_nm_per_μm": 0, "efficiency_of_an_ideal_solar_cell_0.5_μm_thick_by_direct_absorption_percent": 4.6}, "structure": {"cell": {"a": 8.793, "b": 11.67, "c": 4.934, "beta": 114.98}, "sites": [["Hg", "8f", 0.1416, 0.1109, 0.4785], ["W", "4e", 0, 0.5981, 0.25], ["O", "8f", 0.1328, 0.4514, 0.1496], ["O", "8f", 0.1426, 0.3075, 0.7018]], "relaxed_in": "r²SCAN", "starting_structure": "a calculated one from the Materials Project"}, "ground_state": {"method": "r²SCAN", "program": "dft", "energy_above_hull_meV_per_atom": 0, "magnetic_order": "none"}, "notes_on_the_results": {"notes": ["Every transition is moved up by 0.62 eV, which makes the least direct gap 2.95 eV, as in HSE06. The band gap in HSE06 is 2.79 eV, and without phonons nothing is absorbed between the two.", "The transition across r²SCAN's least direct gap, at a point near k = (0.48, 0, −0.34), is allowed: its Kane energy 2|p|²/m is 1.65 eV, as a mean over polarisations.", "Some polarisation reaches 1 per μm at 2.95 eV, and at 3.39 eV all of them do, a spread of 0.44 eV. The first polarisation lies perpendicular to the ab plane and the last at 7° from a, 81° apart.", "Up to 10 eV, the mean ε₂, smoothed, has peaks of 7.0 at 4.8 eV and 6.5 at 6.0 eV.", "Sunlight (AM1.5G) offers 3.1 mA/cm² above the band gap of 2.79 eV, of which a film 500 nm thick on a mirror, with no reflection at its front, absorbs 2.0 by direct transitions. With only the radiative loss of a perfect absorber with that gap, a film's efficiency would be 4.6%.", "The remaining notes are on the crystal's structure and ground state.", "An estimate puts this formula's other structure higher. It rests on a stored DFT result in the DFT code's r²SCAN+rVV10, shifted by a fit to the scale of the DFT code's r²SCAN. Only the shift depends on a structure that a learned potential relaxed."]}, "run_times": {"this_property": ["HSE06 single point with band energies (14 atoms, 45 k-points, bands at 11 k-points): 26 s on 16 vCPUs (AMD EPYC).", "r²SCAN single point with independent-particle optics, 2 runs (14 atoms, 80 k-points): 20 s (1 k-point for the optics, 32 empty bands) and 11 min (58 empty bands) on 4 vCPUs (AMD EPYC).", "Together these used 51 vCPU-minutes."]}}